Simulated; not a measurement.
{"formula": "BaCeO3", "space_group": "Imma", "property": "Seebeck coefficient against doping and temperature", "of": {"carriers": "electrons"}, "method": {"name": "Boltzmann equation at a constant relaxation time, on HSE06's bands with spin–orbit coupling", "program": "The DFT code and BoltzTraP2 26.3.1", "known_error": "In our only tests with gaps over 1 eV in r²SCAN, on three oxides and TiCoSb, whose gaps reach 2.2 eV, it fell short of all 14 measured coefficients, typically by a third. Our tests had bands that were fitted to HSE06's levels at fewer k-points."}, "notes": ["Each mass is that of one parabolic band with as many electrons and the same conductivity or Seebeck coefficient.", "The values without an axis are for grains of all orientations side by side.", "While one sign of carrier conducts, the coefficient depends on how the relaxation time changes with energy, and not on its length. The second set of values has scattering in proportion to the density of states, which in doped crystals missed measurements by more, nearly always falling short, and sometimes had the wrong sign.", "Doping only moves the Fermi level in the static crystal's bands, which is crude at 10²¹ per cm³. Phonon drag and polarons are left out, and whether the crystal can be so doped or so heated isn't calculated.", "The remaining notes are on the crystal's structure and ground state.", "The gap in r²SCAN is typically 20 to 30% too narrow, by our tests."], "caution": "Some of these results are doubtful; see the notes after them.", "structure": {"cell": {"a": 6.221, "b": 8.777, "c": 6.284}, "sites": [["Ba", "4e", 0, 0.25, 0.4902], ["Ce", "4a", 0, 0, 0], ["O", "4e", 0, 0.25, 0.9162], ["O", "8g", 0.25, 0.0472, 0.25]], "relaxed_in": "r²SCAN", "starting_structure": "a calculated one from the Materials Project"}, "values": {"net_doping_per_cm3": [1e+18, 1e+19, 1e+20, 1e+21], "seebeck_coefficient_microvolt_per_K": {"300 K": [-774, -575, -378, -190], "600 K": [-849, -651, -452, -255], "900 K": [-890, -692, -493, -295]}, "seebeck_coefficient_with_scattering_by_density_of_states_microvolt_per_K": {"300 K": [-679, -481, -287, -121], "600 K": [-801, -602, -405, -212], "900 K": [-859, -660, -462, -266]}, "seebeck_coefficient_by_axis_microvolt_per_K": {"a": {"300 K": [-781, -583, -386, -196], "600 K": [-853, -654, -456, -258], "900 K": [-891, -693, -494, -296]}, "b": {"300 K": [-765, -567, -370, -185], "600 K": [-846, -648, -449, -253], "900 K": [-890, -692, -494, -296]}, "c": {"300 K": [-776, -578, -380, -191], "600 K": [-849, -651, -452, -255], "900 K": [-889, -690, -492, -294]}}, "conductivity_over_relaxation_time_1e18_per_ohm_m_s": {"300 K": [0.005, 0.05, 0.5, 4.5], "600 K": [0.0026, 0.026, 0.26, 2.4], "900 K": [0.0016, 0.016, 0.16, 1.6]}, "conductivity_over_relaxation_time_by_axis_1e18_per_ohm_m_s": {"a": {"300 K": [0.0047, 0.047, 0.46, 4.3], "600 K": [0.0025, 0.025, 0.25, 2.4], "900 K": [0.0016, 0.016, 0.16, 1.5]}, "b": {"300 K": [0.0054, 0.054, 0.54, 4.8], "600 K": [0.0027, 0.027, 0.27, 2.5], "900 K": [0.0017, 0.017, 0.17, 1.6]}, "c": {"300 K": [0.0049, 0.049, 0.49, 4.5], "600 K": [0.0026, 0.026, 0.25, 2.4], "900 K": [0.0016, 0.016, 0.16, 1.5]}}, "fermi_level_above_the_conduction_band_bottom_eV": {"300 K": [-0.16, -0.1, -0.04, 0.03], "600 K": [-0.4, -0.29, -0.17, -0.04], "900 K": [-0.67, -0.49, -0.31, -0.13]}, "conductivity_mass_in_electron_masses": {"300 K": [5.6, 5.6, 5.7, 6.2], "600 K": [11, 11, 11, 12], "900 K": [17, 17, 17, 18]}, "seebeck_mass_in_electron_masses": {"300 K": [8.8, 8.8, 8.8, 8.8], "600 K": [7.9, 7.9, 7.8, 7.6], "900 K": [7.2, 7.2, 7.2, 7.1]}, "highest_power_factor_over_relaxation_time_1e10_W_per_m_K2_s": {"300 K": 16, "600 K": 16, "900 K": 14}, "doping_at_that_power_factor_per_cm3": {"300 K": 1e+21, "600 K": 1e+21, "900 K": 1e+21}, "seebeck_coefficient_at_that_power_factor_microvolt_per_K": {"300 K": -190, "600 K": -255, "900 K": -295}, "gap_of_these_bands_eV": 3.84}, "ground_state": {"method": "r²SCAN", "program": "dft", "energy_above_hull_meV_per_atom": 0, "magnetic_order": "none"}, "notes_on_the_results": {"notes": ["The electrons are so heavy that they may hop rather than move in bands, which the calculation assumes.", "HSE06's levels were calculated at every k-point. A rough fit to them, from r²SCAN's bands, served only to choose the first of those k-points.", "The bands have a gap of 3.84 eV, against a gap of 2.27 eV in r²SCAN with spin–orbit coupling. HSE06 places f bands only roughly, so these results would be unreliable if the narrow f bands of Ce lay near a band edge, which this calculation doesn't tell.", "Within 0.3 eV of their bottom, the conduction bands have minima at Γ (one valley), at Γ (one valley, 0.02 eV higher), at Γ (one valley, 0.12 eV higher) and at a point near k = (0.32, 0.32, 0) (4 valleys, 0.23 eV higher). Here k is in the reciprocal axes of the conventional cell. Valleys with a barrier of under 15 meV between them count as one. Where two bands cross, the interpolation can make the crossing look like a valley.", "The electrons are so heavy that their band is probably the f band of Ce, so these values are unreliable.", "The sums count the calculated bands' states within 1.2 eV of the band edges, with BoltzTraP2's limit on the Fermi function's argument (fd._FD_XMAX) set to 60. For the second set, our script finds the mean squared velocity at each energy in bins of 0.005 meV, on up to eight randomly shifted k-meshes.", "BoltzTraP2 interpolated the bands from 123 k-points that symmetry leaves distinct, and misses further points near the edges by about 2 meV. As a check, the sums were repeated with those further points in the interpolation, with other random shifts. That changes the given tables of Seebeck coefficients and conductivities by 2% or less, with a coefficient's size taken as at least 86 μV/K and at most 500.", "The highest power factor is sought among the dopings of 10¹⁷ to 10²¹ per cm³ that give the coefficient the carriers' own sign, and leave the Fermi level within 0.5 eV of the gap. At 300, 600 and 900 K it is still rising at one of those limits."]}, "run_times": {"this_property": ["r²SCAN+SOC single point with band energies, 4 runs (10 atoms, 4×4×4 k-mesh): from 9 s (bands at 8 k-points) to 24 s (bands at 105 k-points) on 16 vCPUs (AMD EPYC), summing to 60 s.", "Gaussian-process model of a hybrid's correction to the bands, 4 runs: 2 to 4 s each on 4 vCPUs (AMD EPYC), summing to 11 s.", "HSE06+SOC single point with band energies, 4 runs (10 atoms, 3×3×3 k-mesh, light settings): from 7.7 min (bands at 20 k-points) to 2.0 h (bands at 150 k-points) on 16 vCPUs, summing to 2.5 h.", "BoltzTraP2, band interpolation and Boltzmann transport, 2 runs (10 atoms, 24 bands): 47 s (143 irreducible k-points) and 61 s (123 irreducible k-points) on 4 vCPUs (AMD EPYC).", "BoltzTraP2, band interpolation and search for valleys (10 atoms, 24 bands, 123 irreducible k-points): 4 s on 4 vCPUs (AMD EPYC).", "Together these used 40 vCPU-hours."]}}